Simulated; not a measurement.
{"formula": "CaSeO4", "space_group": "I4_1/amd", "property": "band gap under pressure", "method": {"name": "r²SCAN, from cells of slightly less and more volume with the shape and atoms relaxed, at 0 K", "program": "dft", "known_error": "In our tests of r²SCAN on nine mostly stiff crystals without moments, the gap's dE/d ln V was on average 1.0 eV from the measured one and its dE/dP 7 meV per GPa, though a soft crystal's error per GPa can be many times that."}, "notes": ["The remaining notes are on the crystal's structure and ground state.", "The gap in r²SCAN is typically 20 to 30% too narrow, by our tests."], "structure": {"origin_choice": 2, "cell": {"a": 7.219, "c": 6.324}, "sites": [["Ca", "4a", 0, 0.75, 0.125], ["Se", "4b", 0, 0.25, 0.375], ["O", "16h", 0, 0.072, 0.2129]], "relaxed_in": "r²SCAN", "starting_structure": "a calculated one from the Open Quantum Materials Database"}, "values": {"gap_slope_with_pressure_meV_per_GPa": 43.9, "gap_slope_with_log_volume_eV": -3.26, "least_direct_gap_slope_with_log_volume_eV": -3.26, "hydrostatic_bulk_modulus_GPa": 74.2}, "ground_state": {"method": "r²SCAN", "program": "dft", "energy_above_hull_meV_per_atom": 0, "band_gap_eV": 4.5, "magnetic_order": "none"}, "notes_on_the_results": {"notes": ["With 2% less and more volume (steps of 0.02 in ln V), and the shape and atoms relaxed, the pressure changes by +1.58 and −1.39 GPa, which is a bulk modulus of 74.2 GPa. Each 1% of volume changes a by 0.42% and c by 0.16%.", "The r²SCAN gap changes by +67 meV when squeezed and by −63 meV when stretched, so dE/d ln V is −3.26 eV and dE/dP is 43.9 meV per GPa.", "The gap stays direct, so the least direct gap has nearly the same slope."]}, "run_times": {"this_property": ["r²SCAN relaxation in a fixed cell, 5 runs (12 atoms, 6×6×6 k-mesh): from 4 s (1 step) to 14 s (4 steps) on 16 vCPUs, summing to 46 s.", "r²SCAN single point with band energies, 3 runs (12 atoms, 4×4×4 k-mesh, bands at 38 k-points): 14 to 18 s each on 4 vCPUs (Intel Xeon), summing to 46 s.", "Together these used 15 vCPU-minutes."]}}